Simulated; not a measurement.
{"formula": "KUO2(NO3)3", "space_group": "C2/c", "property": "barrier to an ion's migration", "of": {"ion": "K", "charge": 1, "mechanism": "vacancy", "path": "the easiest"}, "method": {"name": "r²SCAN in a supercell, on paths from nudged elastic bands in the learned potential PET-OMat", "program": "The DFT code, with UPET 0.3.1 and ASE 3.30 for the paths", "known_error": ""}, "notes": ["The barrier is the least energy, above the lowest form of one isolated vacancy, at which the hops that were found join into an endless path. The energy to make the vacancy, its binding to other defects, and zero-point motion are left out.", "The supercell has 64 atoms and repeats every 9.2 Å, with the crystal's lattice held. The vacancy is made by removing K⁺, against a uniform background charge, so no polaron goes with it.", "The potential's own figures come from structures that the learned potential PET-OMat relaxed and DFT didn't. The potential was trained on PBE, and has no notion of charge.", "The search follows a limited number of forms and hops, and can miss a lower path.", "Fixed settings of the search for hops, unless a run says otherwise: BFGS relaxes the defect's forms to 0.015 eV/Å or for 150 steps, whichever comes first. Each hop is first relaxed halfway along, in up to 5 of the roomiest ways past the atoms in between. Only hops that may bear on a barrier, and a few more, get a band, by one of those ways. Another way gets one only if its middle lies below that band's top, so a lower way can be missed. A band starts with 5 to 9 images between its ends, and has springs of 1 eV/Å² and the improved tangent. FIRE moves it to 0.3 eV/Å or for 25 steps, and then, with its top image climbing and looser limits for the others, to 0.04 eV/Å or for 80 steps. A band that passes a resting place is split there. A top image that hasn't settled is then moved on its own, by BFGS. A hop is given up if its ends relax to other places, if over 0.12 eV/Å is left on its top image, or if an atom jumps over 2.2 Å between images. In a larger cell BFGS relaxes each form and saddle to 0.01 eV/Å or for 110 steps, with a saddle kept from moving along its unstable mode, or along its band if none is found. It counts as lost there if its fastest atom's distance to one of its 4 nearest neighbours changes by over 0.3 Å. Any band still running 120 minutes into the search is stopped, and so is any relaxation at 180 minutes.", "Fixed settings of the denser bands in PET-OMat: up to 12 hops that still have no saddle, and may decide the easiest path or the barrier that was asked for, get such bands from two starts, and keep the lower. Those have 7 to 35 images between their ends, whatever number the run has set, and springs of 5 eV/Å². FIRE moves them whole for up to 250 steps, and only then do their top images climb, by BFGS. They are given up 220 minutes into the search, and in this potential the search's other two limits on time are 180 minutes longer than usual.", "Fixed settings of DFT's correction of a hop: it takes up to 10 quasi-Newton steps, which start from the potential's force constants and move no atom over 0.2 Å. They end once the next is predicted to change the energy by under 0.02 eV, or 0.06 after the last that is allowed, and that change is added. A saddle whose first forces reach 0.15 eV/Å (rms) is also tested by a step off it, if any step is left.", "The values leave out spin–orbit coupling.", "The remaining notes are on the crystal's structure and ground state.", "Where empty 5f levels set the gap, that in r²SCAN can be far narrower than a hybrid functional's, and we haven't tested it against measurement.", "With spin–orbit coupling a gap in r²SCAN is usually too narrow, so it needn't be nearer the real one than the gap without."], "caution": "Some of these results are doubtful; see the notes after them.", "values": {"barrier_eV": 1.24, "path_crosses_the_crystal": "along [101]", "hops_calculated_in_DFT": [{"between": "two K sites", "length_Å": 6.13, "direction": "along [101]", "saddle_above_the_lowest_form_eV": 1.24}], "neighbours_of_the_moving_ion": {"at_the_limiting_saddle": "4 O at 2.44 to 2.66 Å, 3 more O at 3.00 to 3.08 Å and 4 N at 3.19 to 3.71 Å", "nearest_other_atom_there": "O at 3.65 Å", "nearest_O_when_it_is_on_its_lattice_site": "12 at 2.79 to 3.24 Å"}, "by_the_learned_potential_alone": {"barrier_without_size_correction_eV": 1.32, "energies_along_the_limiting_hop_without_size_correction_eV": [0.0, 0.0, 0.01, 0.03, 0.07, 0.11, 0.17, 0.25, 0.37, 0.52, 0.7, 0.9, 1.08, 1.2, 1.27, 1.31, 1.32, 1.3, 1.26, 1.21, 1.14, 1.07, 0.97, 0.87, 0.75, 0.62, 0.48, 0.36, 0.26, 0.2, 0.14, 0.09, 0.06, 0.03, 0.02, 0.01, 0.0], "limiting_hop_bows_by_Å": 0.7}}, "structure": {"cell": {"a": 13.427, "b": 9.836, "c": 7.776, "beta": 115.69}, "sites": [["K", "4c", 0.25, 0.25, 0], ["U", "4e", 0, 0.2299, 0.25], ["N", "4e", 0, 0.5244, 0.25], ["N", "8f", 0.164, 0.0768, 0.5698], ["O", "4e", 0, 0.6474, 0.25], ["O", "8f", 0.0682, 0.455, 0.3902], ["O", "8f", 0.0971, 0.019, 0.4162], ["O", "8f", 0.0981, 0.2313, 0.1552], ["O", "8f", 0.1484, 0.2041, 0.5799], ["O", "8f", 0.2372, 0.0158, 0.6972]], "relaxed_in": "r²SCAN", "starting_structure": "a calculated one from the Materials Project"}, "ground_state": {"method": "r²SCAN", "program": "dft", "energy_above_hull_meV_per_atom": 0, "magnetic_order": "none"}, "notes_on_the_results": {"notes": ["The search tries no hop longer than 6.7 Å, and the 1.24 eV hop is nearly that long, so it may have missed a lower path.", "The barrier isn't corrected for the strain between the defect and its periodic copies, which is often worth 0.1 eV. The potential's correction, from a cell of 320 atoms (16.6 Å), wasn't applied, since not every form and saddle could be followed into that cell.", "On the potential's vacancy and saddle, r²SCAN found forces of 0.11 eV/Å (rms). Relaxing them in r²SCAN moved atoms by up to 0.12 Å. That took 1 step for the vacancy and 1 step for the saddle.", "Of 2 candidate hops, the potential has a finished band for each. With no correction for the cell's size, it has the limiting hop's top at 1.32 eV. The lowest hop that this calculation left to the potential is one of 6.27 Å along ⟨011⟩, with its top at 1.55 eV.", "Joining hops into one network in all three directions takes 1.54 eV, by a calculation that rests partly on structures which only the potential relaxed. The search tries no hop longer than 6.7 Å, and the 1.54 eV hop is nearly that long, so it may have missed a lower path.", "To the potential this lattice is squeezed, with a mean pressure of 1.3 GPa, which can shift its own values.", "In the supercell the potential has 1.32 eV for the saddle that limits its own easiest path, and on the same structures, with no atom moved, a second potential, MACE-MPA-0, has 1.32 eV."]}, "run_times": {"this_property": ["The learned potential PET-OMat, relaxations and nudged elastic bands for a vacancy's hops, then single points of the smaller cell in MACE-MPA-0 (63 atoms, at least 2 paths, minima and saddles relaxed again with 319 atoms): 88 min on 16 vCPUs (AMD EPYC).", "The learned potential PET-OMat, finite-difference Hessian to precondition DFT's steps, 2 runs (63 atoms): 30 to 33 s each on 4 vCPUs (Intel Xeon).", "r²SCAN single point, 4 runs (63 atoms, 1 k-point, charged cell): 12 to 20 s each on 4 vCPUs, summing to 65 s.", "Together these used 24 vCPU-hours."]}}